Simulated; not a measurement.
{"formula": "InGa7As8", "space_group": "F-43m", "property": "core-level binding energy in X-ray photoemission", "of": {"line": "As 3d5/2"}, "method": {"name": "HSE06 without the valence electrons' spin–orbit coupling, with a core electron taken out of one atom in a supercell of 64 atoms, and the valence electrons relaxed (ΔSCF)", "program": "dft", "known_error": "In our tests without moments, this calculation in HSE06 put 15 measured lines of elements past Ti too low by 0.4 to 2.8 eV, so only differences between one element's crystals should be set against measurements."}, "notes": ["The hole leaves the supercell charged. The DFT code adds 0.15 eV for its periodic images, with the electrons' permittivity of 12.0 that it gives in r²SCAN.", "Counted from the valence band's top, an energy tells as much of that top as of the atom's charge, and a spectrum that is counted from the Fermi level would lie higher.", "The sites of As are numbered as the structure lists them, and a value without a site is the mean over its atoms.", "The energies are the calculation's own, with no measured line to set their scale. In the supercell, the DFT code's search for a lower state of the electrons was off. Satellites, vibrations and surfaces are left out."], "values": {"binding_energy_from_the_valence_band_top_eV": 40.03, "binding_energy_from_the_valence_band_top_by_site_eV": {"As1": 39.96, "As2": 40.1}, "counted_from": "the valence band's top"}, "structure": {"cell": {"a": 11.448}, "sites": [["In", "4a", 0, 0, 0], ["Ga", "4b", 0.5, 0.5, 0.5], ["Ga", "24g", 0.0001, 0.25, 0.25], ["As", "16e", 0.1298, 0.1298, 0.1298], ["As", "16e", 0.625, 0.625, 0.625]], "relaxed_in": "r²SCAN", "starting_structure": "an ordered model of a disordered alloy, made by putting other elements into a structure from the Materials Project or the Crystallography Open Database and relaxing it with the learned potential PET-OMat"}, "ground_state": {"method": "r²SCAN", "program": "dft", "energy_above_hull_meV_per_atom": 14, "magnetic_order": "none"}, "notes_on_the_results": {"notes": ["The same calculation in plain r²SCAN gives a mean of 41.12 eV. Part of that difference is the core's own, and alike in all of the element's crystals.", "The remaining notes are on the crystal's structure and ground state.", "At its size, the gap in r²SCAN is typically 20 to 40% too narrow, by our tests, and can be under half the real one."]}, "run_times": {"this_property": ["HSE06 single point (16 atoms, 32 k-points): 37 s on 16 vCPUs (AMD EPYC).", "r²SCAN DFPT permittivity and Born charges with their ground state (16 atoms, 5×5×5 k-mesh, further k-points of its own for the field's response): 63 s on 16 vCPUs (AMD EPYC).", "pydefect, image-charge correction: 2 s on 4 vCPUs (Intel Xeon).", "HSE06 ΔSCF core-level binding energy from a ground state and a spin-polarised core-hole run, 2 runs (64 atoms, 2×2×2 k-mesh): 61 to 75 min each on 32 vCPUs (Intel Xeon).", "r²SCAN single point (16 atoms, 32 k-points): 10 s on 4 vCPUs (AMD EPYC).", "r²SCAN ΔSCF core-level binding energy from a ground state and a spin-polarised core-hole run, 2 runs (64 atoms, 2×2×2 k-mesh): 2.2 min each on 16 vCPUs (AMD EPYC).", "Together these used 74 vCPU-hours."]}}